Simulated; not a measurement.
{"formula": "NbW2", "space_group": "Fmmm", "property": "Bader charges", "method": {"name": "r²SCAN, with Bader's analysis of the density", "program": "our DFT code", "known_error": "In our tests on over 100 crystals, our DFT code's and VASP's mean charges of an element differed by 0.01 e in the median, and by about 0.3 e at most, in perchlorates, where our DFT code's match a calculation with all the electrons."}, "notes": ["A Bader charge is not an oxidation state: in a salt it's usually smaller, and in an alloy it also counts how the atoms share the space.", "Our own script averages the atoms' charges, and gives any maximum of the density on a bond between two like atoms of a non-metal or metalloid to those atoms.", "Electrons between the atoms, as in an electride, count as an atom's unless the density has a maximum there.", "The values leave out spin–orbit coupling."], "caution": "The crystal's structure or ground state is in some doubt; see the notes after the results.", "structure": {"cell": {"a": 3.201, "b": 4.531, "c": 13.639}, "sites": [["Nb", "4a", 0, 0, 0], ["W", "8i", 0, 0, 0.3304]], "relaxed_in": "r²SCAN", "starting_structure": "a calculated one, made by putting other elements into a structure from the Materials Project or the Crystallography Open Database and relaxing it with the learned potential PET-OMat"}, "values": {"mean_charges_e": {"Nb": 0.51, "W": -0.25}, "mean_basin_volumes_Å3": {"Nb": 14.9, "W": 17.3}}, "ground_state": {"method": "r²SCAN", "program": "our DFT code", "energy_above_hull_meV_per_atom": 12, "magnetic_order": "none"}, "notes_on_the_results": {"notes": ["The remaining notes are on the crystal's structure and ground state.", "Another structure of this formula, one from Alexandria in space group I4/mmm, lies 12 meV per atom below the crystal."]}, "run_times": {"this_property": ["Our DFT code, r²SCAN single point with Bader charges (3 atoms, 4,608 k-points): 19 s on 4 vCPUs (AMD EPYC)."]}}